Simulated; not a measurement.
{"formula": "CoNi12Ga3", "space_group": "P4/mmm", "property": "plasma frequency and Fermi velocity", "method": {"name": "r²SCAN", "program": "The DFT code and BoltzTraP2 26.3.1", "known_error": "In our tests on 28 metals, its plasma frequencies missed the measured ones by 13% in the median and were mostly too high, most of all in the magnets Fe and FeSn, at 1.7 and 2.6 times the measured."}, "notes": ["BoltzTraP2 interpolated the bands from 784 irreducible k-points. The sums over the Fermi surface are at 300 K, without spin–orbit coupling. The plasma frequency is Drude's, unscreened. All electrons are taken to have one mean free path λ, which isn't calculated. Correlations that make electrons heavier are left out.", "These are the figures of the magnetic order that is given, and can change much with that order.", "The remaining notes are on the crystal's structure and ground state.", "r²SCAN puts the magnetic metals Cr, Fe and Co too low in energy beside many of their compounds, so one that has been made can seem unstable, most of all where that element is among its competing phases.", "r²SCAN can give a metal moments that are too large, or that the real one lacks, and can choose the wrong order."], "structure": {"cell": {"a": 3.523, "c": 14.133}, "sites": [["Co", "1a", 0, 0, 0], ["Ni", "1c", 0.5, 0.5, 0], ["Ni", "1d", 0.5, 0.5, 0.5], ["Ni", "2h", 0.5, 0.5, 0.248], ["Ni", "4i", 0, 0.5, 0.1214], ["Ni", "4i", 0, 0.5, 0.374], ["Ga", "1b", 0, 0, 0.5], ["Ga", "2g", 0, 0, 0.2492]], "relaxed_in": "r²SCAN", "starting_structure": "a calculated one from the Alexandria database"}, "values": {"plasma_frequency_eV": 3.78, "rms_fermi_velocity_1e5_m_per_s": 3.31, "resistivity_times_mean_free_path_1e-16_ohm_m2": 13.6, "lowest_plasma_frequency_eV": 3.08, "highest_plasma_frequency_eV": 4.08, "resistivity_times_mean_free_path_along_best_axis_1e-16_ohm_m2": 11.6, "resistivity_times_mean_free_path_along_worst_axis_1e-16_ohm_m2": 20.8, "spin_polarisation_of_current_percent": 37}, "ground_state": {"method": "r²SCAN", "program": "dft", "energy_above_hull_meV_per_atom": 3, "magnetic_order": "ferromagnetic"}, "notes_on_the_results": {"notes": ["The plasma frequency is 4.08 eV in the ab plane and 3.08 along c, with a root mean square of 3.78.", "The resistivity times λ is 11.6 × 10⁻¹⁶ Ω m² in the ab plane and 20.8 along c, with a harmonic mean of 13.6.", "The mean plasma frequency is 3.13 eV for the majority spin and 2.12 eV for the minority spin, which add in squares. In these sums the two spins have 0.12 and 0.42 states per eV and atom, with root-mean-square velocities of 5.81 and 2.10 × 10⁵ m/s. With one relaxation time, the current's spin polarisation is 37%, in favour of the majority spin."]}, "run_times": {"this_property": ["r²SCAN single point with band energies, 13 runs (16 atoms, 1,176 k-points, spin-polarised): from 45 s (bands at 154 k-points) to 2.5 min (bands at 262 k-points) on 16 vCPUs, summing to 15 min.", "BoltzTraP2, band interpolation and Boltzmann transport, 4 runs (16 atoms, 27 bands): from 8 s (57 irreducible k-points) to 21 s (784 irreducible k-points) on 4 vCPUs, summing to 52 s.", "Together these used 4.0 vCPU-hours."]}}